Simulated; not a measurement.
{"material": "amorphous Ga₀.₈Sc₀.₂O₁.₀₉N₀.₂₇ on GaN", "family": "amorphous insulators on GaN and silicon carbide", "design": {"channel": "GaN", "host": "Ga", "guest": "Sc", "share": 0.2, "nitrogen": 0.2}, "what": "one periodic stack of amorphous Ga₀.₈Sc₀.₂O₁.₀₉N₀.₂₇ and GaN(0001), with two interfaces", "formula": "Ga164Sc11H18N137O66", "method": "Quenched from the melt with the learned potential PET-MAD, and partly relaxed in r²SCAN with the channel's inner planes held. The barriers use this stack's line-up, HSE06 edges for the channel, and dielectric-dependent PBE0 edges for the vibrating glass. The channel is two mirrored halves, whose backs are capped with hydrogen and face each other across a gap.", "check_against_measurements": {"summary": "Barriers for holes were compared with 18 photoemission values from three groups, mostly of simple oxides on GaN. A change of insulator within one group's values was 0.63 eV off, against 1.03 eV for predicting no change, but among the metal oxides alone it was hardly better than predicting no change. Barriers for electrons failed the same check (1.6 eV off, no better than no change), and oxynitrides, the interface's own dipole and the other properties are unchecked.", "properties": {"barrier for holes": {"bar": "missed, with an error in a change of 0.63 eV, where 0.5 was allowed and predicting no change gives 1.03", "least_change_taken_as_resolved": "0.65 eV"}}, "failed": {"barrier for electrons": "an error in a change of 1.63 eV, against a bar of 0.50 and 1.60 for predicting no change"}}, "known_limit": "Against 12 measured cases on GaN and SiC, ten of this method's conduction edges were within about 0.8 eV, as often high as low. MgO's was about 3 eV too low, and that of an oxide of Al and Ti 1.5 eV too high. So a change in the barrier for electrons between insulators was no better than predicting none.", "caveats": ["By our own rule, a cell is partly crystallised if its cations' strongest Bragg peak is over half a perfect crystal's. Glassy ones have 0.15 to 0.4 of it, and some lie between.", "The hybrid's gaps of these glasses can miss those of real films by about 2 eV either way. Silica's is 9.9 eV against a measured 8.9 (Afanas'ev and Stesmans, 2000), and MgO's barriers on GaN are 2.3 eV for holes and 0.1 for electrons, against a measured 1.2 and 2.8 (Supardan and colleagues, 2019)."], "against_photoemission": "This very pair wasn't compared. In the check's Ga₂O₃ on GaN, the insulator's conduction edge over the channel's valence edge is 0.38 eV below one group's measured value, and the barrier for holes is within 0.1 eV of one group's measured value. Nitrogen moves the valence edge, and this design may miss by another amount.", "quench_ps": 13.8, "partly_crystallised": false, "strongest_bragg_peak_of_the_cations": 0.21, "barriers_ev": {"electrons": 0.18, "holes": 0.759}, "r2scan_gap_at_one_k_point_ev": 1.793, "largest_force_left_ev_angstrom": 0.061, "structure_from_learned_potential": {"lattice_angstrom": [[9.567, 5.524, 0.0], [-9.567, 5.524, 0.0], [0.0, 0.0, 46.459]], "sites_fractional": [["Ga", 0.9985, 0.4968, 0.6038], ["Ga", 0.1668, 0.8301, 0.6035], ["Ga", 0.001, 0.997, 0.6043], ["Ga", 0.1691, 0.3296, 0.6063], ["Ga", 0.3296, 0.6624, 0.6022], ["Ga", 0.3339, 0.166, 0.6036], ["Ga", 0.5024, 0.5017, 0.6059], ["Ga", 0.6648, 0.8306, 0.6019], ["Ga", 0.4974, 0.9965, 0.6044], ["Ga", 0.6649, 0.3307, 0.6037], ["Ga", 0.8343, 0.6666, 0.6047], ["Ga", 0.8316, 0.1611, 0.6029], ["N", 0.1634, 0.6629, 0.5896], ["N", 0.3322, 0.9981, 0.5901], ["N", 0.1655, 0.1635, 0.5905], ["N", 0.3328, 0.4965, 0.5904], ["N", 0.497, 0.8302, 0.5896], ["N", 0.4986, 0.3337, 0.5901], ["N", 0.6683, 0.6652, 0.59], ["N", 0.835, 0.9969, 0.5899], ["N", 0.6655, 0.1622, 0.5898], ["N", 0.8337, 0.4999, 0.5903], ["N", 0.0007, 0.8316, 0.5905], ["N", 0.0004, 0.33, 0.5911], ["Ga", 0.1661, 0.6662, 0.5477], ["Ga", 0.3335, 0.0, 0.5481], ["Ga", 0.1666, 0.1666, 0.5484], ["Ga", 0.3335, 0.4988, 0.5485], ["Ga", 0.4995, 0.8333, 0.5477], ["Ga", 0.4998, 0.3338, 0.5483], ["Ga", 0.6666, 0.6656, 0.5482], ["Ga", 0.834, 0.9998, 0.5478], ["Ga", 0.6663, 0.1661, 0.5481], ["Ga", 0.8334, 0.5002, 0.5483], ["Ga", 0.9998, 0.833, 0.5483], ["Ga", 0.0007, 0.3331, 0.5485], ["N", 0.0, 0.5, 0.5342], ["N", 0.1667, 0.8333, 0.5342], ["N", 0.0, 0.0, 0.5342], ["N", 0.1667, 0.3333, 0.5342], ["N", 0.3333, 0.6667, 0.5342], ["N", 0.3333, 0.1667, 0.5342], ["N", 0.5, 0.5, 0.5342], ["N", 0.6667, 0.8333, 0.5342], ["N", 0.5, 0.0, 0.5342], ["N", 0.6667, 0.3333, 0.5342], ["N", 0.8333, 0.6667, 0.5342], ["N", 0.8333, 0.1667, 0.5342], ["Ga", 0.0, 0.5, 0.4921], ["Ga", 0.1667, 0.8333, 0.4921], ["Ga", 0.0, 0.0, 0.4921], ["Ga", 0.1667, 0.3333, 0.4921], ["Ga", 0.3333, 0.6667, 0.4921], ["Ga", 0.3333, 0.1667, 0.4921], ["Ga", 0.5, 0.5, 0.4921], ["Ga", 0.6667, 0.8333, 0.4921], ["Ga", 0.5, 0.0, 0.4921], ["Ga", 0.6667, 0.3333, 0.4921], ["Ga", 0.8333, 0.6667, 0.4921], ["Ga", 0.8333, 0.1667, 0.4921], ["N", 0.1667, 0.6667, 0.4783], ["N", 0.3333, 1.0, 0.4783], ["N", 0.1667, 0.1667, 0.4783], ["N", 0.3333, 0.5, 0.4783], ["N", 0.5, 0.8333, 0.4783], ["N", 0.5, 0.3333, 0.4783], ["N", 0.6667, 0.6667, 0.4783], ["N", 0.8333, 1.0, 0.4783], ["N", 0.6667, 0.1667, 0.4783], ["N", 0.8333, 0.5, 0.4783], ["N", 0.0, 0.8333, 0.4783], ["N", 1.0, 0.3333, 0.4783], ["Ga", 0.1667, 0.6667, 0.4362], ["Ga", 0.3333, 1.0, 0.4362], ["Ga", 0.1667, 0.1667, 0.4362], ["Ga", 0.3333, 0.5, 0.4362], ["Ga", 0.5, 0.8333, 0.4362], ["Ga", 0.5, 0.3333, 0.4362], ["Ga", 0.6667, 0.6667, 0.4362], ["Ga", 0.8333, 1.0, 0.4362], ["Ga", 0.6667, 0.1667, 0.4362], ["Ga", 0.8333, 0.5, 0.4362], ["Ga", 0.0, 0.8333, 0.4362], ["Ga", 1.0, 0.3333, 0.4362], ["N", 0.0, 0.5, 0.4224], ["N", 0.1667, 0.8333, 0.4224], ["N", 0.0, 0.0, 0.4224], ["N", 0.1667, 0.3333, 0.4224], ["N", 0.3333, 0.6667, 0.4224], ["N", 0.3333, 0.1667, 0.4224], ["N", 0.5, 0.5, 0.4224], ["N", 0.6667, 0.8333, 0.4224], ["N", 0.5, 0.0, 0.4224], ["N", 0.6667, 0.3333, 0.4224], ["N", 0.8333, 0.6667, 0.4224], ["N", 0.8333, 0.1667, 0.4224], ["Ga", 0.0, 0.5, 0.3803], ["Ga", 0.1667, 0.8333, 0.3803], ["Ga", 0.0, 0.0, 0.3803], ["Ga", 0.1667, 0.3333, 0.3803], ["Ga", 0.3333, 0.6667, 0.3803], ["Ga", 0.3333, 0.1667, 0.3803], ["Ga", 0.5, 0.5, 0.3803], ["Ga", 0.6667, 0.8333, 0.3803], ["Ga", 0.5, 0.0, 0.3803], ["Ga", 0.6667, 0.3333, 0.3803], ["Ga", 0.8333, 0.6667, 0.3803], ["Ga", 0.8333, 0.1667, 0.3803], ["N", 0.1667, 0.6667, 0.3665], ["N", 0.3333, 1.0, 0.3665], ["N", 0.1667, 0.1667, 0.3665], ["N", 0.3333, 0.5, 0.3665], ["N", 0.5, 0.8333, 0.3665], ["N", 0.5, 0.3333, 0.3665], ["N", 0.6667, 0.6667, 0.3665], ["N", 0.8333, 1.0, 0.3665], ["N", 0.6667, 0.1667, 0.3665], ["N", 0.8333, 0.5, 0.3665], ["N", 0.0, 0.8333, 0.3665], ["N", 1.0, 0.3333, 0.3665], ["H", 0.3333, 1.0, 0.3446], ["H", 0.1667, 0.1667, 0.3446], ["H", 0.3333, 0.5, 0.3446], ["H", 0.5, 0.8333, 0.3446], ["H", 0.6667, 0.6667, 0.3446], ["H", 0.6667, 0.1667, 0.3446], ["H", 0.8333, 0.5, 0.3446], ["H", 0.0, 0.8333, 0.3446], ["H", 1.0, 0.3333, 0.3446], ["Ga", 0.9915, 0.4925, 0.9986], ["Ga", 0.168, 0.8318, 0.0029], ["Ga", 0.0018, 0.0019, 0.0017], ["Ga", 0.1677, 0.34, 0.9988], ["Ga", 0.3318, 0.6648, 0.9991], ["Ga", 0.3303, 0.1666, 0.0012], ["Ga", 0.5013, 0.5019, 0.9978], ["Ga", 0.6666, 0.8288, 0.9994], ["Ga", 0.4989, 0.9998, 0.0007], ["Ga", 0.6631, 0.3292, 0.9989], ["Ga", 0.8306, 0.6666, 0.0002], ["Ga", 0.831, 0.1623, 0.0004], ["N", 0.163, 0.6593, 0.013], ["N", 0.3323, 0.0007, 0.0151], ["N", 0.1665, 0.1722, 0.0143], ["N", 0.3366, 0.5032, 0.0131], ["N", 0.4985, 0.8305, 0.0126], ["N", 0.4998, 0.3353, 0.0128], ["N", 0.6646, 0.6638, 0.0141], ["N", 0.8311, 0.9966, 0.0142], ["N", 0.6658, 0.1651, 0.014], ["N", 0.8293, 0.4979, 0.0127], ["N", 0.9999, 0.8321, 0.0144], ["N", 0.9975, 0.3307, 0.0136], ["Ga", 0.1662, 0.6646, 0.0557], ["Ga", 0.3336, 0.0007, 0.0566], ["Ga", 0.1668, 0.1679, 0.056], ["Ga", 0.3342, 0.5003, 0.0554], ["Ga", 0.5, 0.8327, 0.0554], ["Ga", 0.5006, 0.3345, 0.0553], ["Ga", 0.6661, 0.6661, 0.0558], ["Ga", 0.8328, 0.9996, 0.056], ["Ga", 0.6669, 0.1668, 0.0559], ["Ga", 0.833, 0.4996, 0.0553], ["Ga", 0.9996, 0.8331, 0.0563], ["Ga", 0.0001, 0.3329, 0.0556], ["N", 0.0, 0.5, 0.0697], ["N", 0.1667, 0.8333, 0.0697], ["N", 0.0, 0.0, 0.0697], ["N", 0.1667, 0.3333, 0.0697], ["N", 0.3333, 0.6667, 0.0697], ["N", 0.3333, 0.1667, 0.0697], ["N", 0.5, 0.5, 0.0697], ["N", 0.6667, 0.8333, 0.0697], ["N", 0.5, 0.0, 0.0697], ["N", 0.6667, 0.3333, 0.0697], ["N", 0.8333, 0.6667, 0.0697], ["N", 0.8333, 0.1667, 0.0697], ["Ga", 0.0, 0.5, 0.1118], ["Ga", 0.1667, 0.8333, 0.1118], ["Ga", 0.0, 0.0, 0.1118], ["Ga", 0.1667, 0.3333, 0.1118], ["Ga", 0.3333, 0.6667, 0.1118], ["Ga", 0.3333, 0.1667, 0.1118], ["Ga", 0.5, 0.5, 0.1118], ["Ga", 0.6667, 0.8333, 0.1118], ["Ga", 0.5, 0.0, 0.1118], ["Ga", 0.6667, 0.3333, 0.1118], ["Ga", 0.8333, 0.6667, 0.1118], ["Ga", 0.8333, 0.1667, 0.1118], ["N", 0.1667, 0.6667, 0.1256], ["N", 0.3333, 1.0, 0.1256], ["N", 0.1667, 0.1667, 0.1256], ["N", 0.3333, 0.5, 0.1256], ["N", 0.5, 0.8333, 0.1256], ["N", 0.5, 0.3333, 0.1256], ["N", 0.6667, 0.6667, 0.1256], ["N", 0.8333, 1.0, 0.1256], ["N", 0.6667, 0.1667, 0.1256], ["N", 0.8333, 0.5, 0.1256], ["N", 0.0, 0.8333, 0.1256], ["N", 1.0, 0.3333, 0.1256], ["Ga", 0.1667, 0.6667, 0.1677], ["Ga", 0.3333, 1.0, 0.1677], ["Ga", 0.1667, 0.1667, 0.1677], ["Ga", 0.3333, 0.5, 0.1677], ["Ga", 0.5, 0.8333, 0.1677], ["Ga", 0.5, 0.3333, 0.1677], ["Ga", 0.6667, 0.6667, 0.1677], ["Ga", 0.8333, 1.0, 0.1677], ["Ga", 0.6667, 0.1667, 0.1677], ["Ga", 0.8333, 0.5, 0.1677], ["Ga", 0.0, 0.8333, 0.1677], ["Ga", 1.0, 0.3333, 0.1677], ["N", 0.0, 0.5, 0.1815], ["N", 0.1667, 0.8333, 0.1815], ["N", 0.0, 0.0, 0.1815], ["N", 0.1667, 0.3333, 0.1815], ["N", 0.3333, 0.6667, 0.1815], ["N", 0.3333, 0.1667, 0.1815], ["N", 0.5, 0.5, 0.1815], ["N", 0.6667, 0.8333, 0.1815], ["N", 0.5, 0.0, 0.1815], ["N", 0.6667, 0.3333, 0.1815], ["N", 0.8333, 0.6667, 0.1815], ["N", 0.8333, 0.1667, 0.1815], ["Ga", 0.0, 0.5, 0.2236], ["Ga", 0.1667, 0.8333, 0.2236], ["Ga", 0.0, 0.0, 0.2236], ["Ga", 0.1667, 0.3333, 0.2236], ["Ga", 0.3333, 0.6667, 0.2236], ["Ga", 0.3333, 0.1667, 0.2236], ["Ga", 0.5, 0.5, 0.2236], ["Ga", 0.6667, 0.8333, 0.2236], ["Ga", 0.5, 0.0, 0.2236], ["Ga", 0.6667, 0.3333, 0.2236], ["Ga", 0.8333, 0.6667, 0.2236], ["Ga", 0.8333, 0.1667, 0.2236], ["N", 0.1667, 0.6667, 0.2374], ["N", 0.3333, 1.0, 0.2374], ["N", 0.1667, 0.1667, 0.2374], ["N", 0.3333, 0.5, 0.2374], ["N", 0.5, 0.8333, 0.2374], ["N", 0.5, 0.3333, 0.2374], ["N", 0.6667, 0.6667, 0.2374], ["N", 0.8333, 1.0, 0.2374], ["N", 0.6667, 0.1667, 0.2374], ["N", 0.8333, 0.5, 0.2374], ["N", 0.0, 0.8333, 0.2374], ["N", 1.0, 0.3333, 0.2374], ["H", 0.3333, 1.0, 0.2593], ["H", 0.1667, 0.1667, 0.2593], ["H", 0.3333, 0.5, 0.2593], ["H", 0.5, 0.8333, 0.2593], ["H", 0.6667, 0.6667, 0.2593], ["H", 0.6667, 0.1667, 0.2593], ["H", 0.8333, 0.5, 0.2593], ["H", 0.0, 0.8333, 0.2593], ["H", 1.0, 0.3333, 0.2593], ["O", 0.8443, 0.8857, 0.7955], ["N", 0.5527, 0.8026, 0.7442], ["O", 0.9994, 0.1411, 0.6909], ["O", 0.6655, 0.3346, 0.7453], ["Ga", 0.1641, 0.6644, 0.6654], ["O", 0.4612, 0.5828, 0.7974], ["Ga", 0.8242, 0.9821, 0.6645], ["Ga", 0.1371, 0.459, 0.7267], ["N", 0.0577, 0.3567, 0.8514], ["Ga", 0.9944, 0.8403, 0.6725], ["Ga", 0.8036, 0.0219, 0.8824], ["Sc", 0.133, 0.8139, 0.8341], ["Ga", 0.4693, 0.6183, 0.7584], ["O", 0.6584, 0.9744, 0.69], ["N", 0.3651, 0.6305, 0.8535], ["N", 0.1807, 0.9923, 0.6896], ["N", 0.7638, 0.2482, 0.8425], ["N", 0.1523, 0.3033, 0.7419], ["O", 0.3127, 0.6613, 0.9554], ["O", 0.8415, 0.6762, 0.6454], ["O", 0.8191, 0.1389, 0.9602], ["O", 0.4568, 0.2949, 0.9065], ["O", 0.5435, 0.6893, 0.9105], ["O", 0.2982, 0.6037, 0.7426], ["Ga", 0.8461, 0.8446, 0.8364], ["O", 0.1585, 0.1484, 0.9085], ["O", 0.5708, 0.4297, 0.8489], ["Ga", 0.396, 0.5526, 0.9334], ["O", 0.5025, 0.1598, 0.6904], ["Sc", 0.9963, 0.3141, 0.6674], ["Ga", 0.7969, 0.026, 0.784], ["Ga", 0.8633, 0.5943, 0.8162], ["O", 0.3223, 0.7698, 0.7932], ["Ga", 0.6251, 0.0671, 0.8339], ["O", 0.6745, 0.5005, 0.6891], ["O", 0.1688, 0.21, 0.8029], ["O", 0.1504, 0.4954, 0.6884], ["O", 0.022, 0.7502, 0.7933], ["O", 0.4635, 0.6766, 0.687], ["O", 0.6556, 0.7313, 0.8434], ["O", 0.8274, 0.1444, 0.6442], ["Sc", 0.9742, 0.633, 0.889], ["Ga", 0.4004, 0.754, 0.7165], ["Ga", 0.3108, 0.3046, 0.8916], ["Sc", 0.6289, 0.1795, 0.722], ["O", 0.663, 0.8396, 0.6418], ["Ga", 0.0897, 0.2033, 0.8423], ["O", 0.9325, 0.2172, 0.7912], ["O", 0.8423, 0.6652, 0.7446], ["O", 0.1696, 0.8223, 0.6439], ["O", 0.1108, 0.6509, 0.8562], ["Ga", 0.1654, 0.1844, 0.9475], ["Sc", 0.7942, 0.2811, 0.9342], ["Ga", 0.4829, 0.904, 0.7719], ["O", 0.1761, 0.4948, 0.7947], ["O", 0.841, 0.921, 0.9099], ["O", 0.735, 0.5839, 0.9059], ["N", 0.9376, 0.0247, 0.8546], ["Ga", 0.9926, 0.6592, 0.726], ["Ga", 0.2684, 0.9746, 0.7257], ["N", 0.628, 0.0014, 0.797], ["N", 0.8067, 0.8271, 0.6896], ["O", 0.6186, 0.1852, 0.9076], ["O", 0.2625, 0.0169, 0.8085], ["Ga", 0.9202, 0.3371, 0.8189], ["Ga", 0.6874, 0.6732, 0.9341], ["Ga", 0.676, 0.4931, 0.7562], ["Ga", 0.577, 0.5581, 0.8245], ["Ga", 0.6546, 0.1631, 0.6606], ["O", 0.0516, 0.995, 0.7543], ["O", 0.9962, 0.9912, 0.6454], ["O", 0.8276, 0.0338, 0.7432], ["Ga", 0.2067, 0.0916, 0.7807], ["O", 0.1507, 0.8007, 0.7435], ["N", 0.4917, 0.9902, 0.6458], ["N", 0.0116, 0.007, 0.9604], ["O", 0.9649, 0.4512, 0.9589], ["O", 0.0045, 0.4971, 0.6448], ["Ga", 0.5346, 0.7426, 0.8718], ["O", 0.1616, 0.8176, 0.9626], ["O", 0.522, 0.5378, 0.9576], ["O", 0.3576, 0.9419, 0.9115], ["N", 0.6652, 0.3259, 0.6435], ["O", 0.286, 0.4492, 0.9021], ["N", 0.6153, 0.9464, 0.8698], ["Ga", 0.5071, 0.8359, 0.6618], ["Ga", 0.3218, 0.8351, 0.9437], ["Ga", 0.8858, 0.3032, 0.8738], ["O", 0.3205, 0.1536, 0.748], ["O", 0.4979, 0.4753, 0.7455], ["O", 0.2722, 0.2406, 0.854], ["Ga", 0.0133, 0.8378, 0.949], ["O", 0.6482, 0.2941, 0.9596], ["O", 0.3084, 0.8071, 0.6907], ["Ga", 0.3379, 0.6314, 0.8152], ["O", 0.8721, 0.1881, 0.9039], ["Sc", 0.5071, 0.3379, 0.6686], ["N", 0.5078, 0.5162, 0.6468], ["O", 0.8403, 0.6922, 0.9604], ["Ga", 0.1219, 0.3197, 0.7818], ["O", 0.9994, 0.6675, 0.6871], ["O", 0.8478, 0.4241, 0.8954], ["O", 0.7026, 0.5573, 0.7952], ["O", 0.332, 0.3157, 0.6925], ["O", 0.4655, 0.0697, 0.8517], ["O", 0.3292, 0.1566, 0.6442], ["N", 0.1909, 0.363, 0.9576], ["Ga", 0.7082, 0.8799, 0.7181], ["Sc", 0.8218, 0.4783, 0.6686], ["Ga", 0.3257, 0.109, 0.844], ["N", 0.9168, 0.7228, 0.8469], ["Ga", 0.5096, 0.0174, 0.8878], ["O", 0.938, 0.4938, 0.8013], ["Ga", 0.1922, 0.5347, 0.8715], ["O", 0.443, 0.9848, 0.7395], ["O", 0.0151, 0.5144, 0.7413], ["O", 0.8012, 0.288, 0.6895], ["Ga", 0.3287, 0.9923, 0.6642], ["Ga", 0.1774, 0.1635, 0.6686], ["O", 0.4667, 0.9902, 0.962], ["N", 0.176, 0.3258, 0.6474], ["Sc", 0.6434, 0.4034, 0.8861], ["O", 0.1792, 0.96, 0.863], ["Ga", 0.9312, 0.8191, 0.7704], ["Ga", 0.0108, 0.1154, 0.7303], ["Sc", 0.0393, 0.9664, 0.8891], ["Ga", 0.6756, 0.6542, 0.6679], ["Sc", 0.4693, 0.1603, 0.9374], ["Ga", 0.839, 0.991, 0.9465], ["O", 0.03, 0.8072, 0.9113], ["O", 0.3191, 0.6603, 0.6428], ["O", 0.6881, 0.8275, 0.9598], ["O", 0.1254, 0.565, 0.9072], ["Ga", 0.3393, 0.5064, 0.6617], ["Sc", 0.1207, 0.636, 0.7768], ["Ga", 0.123, 0.474, 0.9403], ["Ga", 0.3355, 0.3142, 0.7315], ["O", 0.3183, 0.1697, 0.9614]]}, "structure_after_r2scan": {"lattice_angstrom": [[9.567, 5.524, 0.0], [-9.567, 5.524, 0.0], [0.0, 0.0, 46.459]], "sites_fractional": [["Ga", 0.0002, 0.4996, 0.604], ["Ga", 0.1689, 0.8326, 0.6036], ["Ga", 0.0028, 0.999, 0.6044], ["Ga", 0.1712, 0.3324, 0.6064], ["Ga", 0.3316, 0.6647, 0.6022], ["Ga", 0.3357, 0.1686, 0.6037], ["Ga", 0.505, 0.5044, 0.6056], ["Ga", 0.6665, 0.8329, 0.6018], ["Ga", 0.4998, 1.0, 0.6046], ["Ga", 0.6674, 0.3334, 0.6041], ["Ga", 0.8362, 0.6692, 0.6048], ["Ga", 0.8339, 0.1639, 0.6031], ["N", 0.1654, 0.6654, 0.5897], ["N", 0.3342, 0.0007, 0.5902], ["N", 0.1672, 0.1657, 0.5906], ["N", 0.3349, 0.4991, 0.5904], ["N", 0.4988, 0.8329, 0.5897], ["N", 0.5008, 0.3356, 0.5902], ["N", 0.6707, 0.6681, 0.5899], ["N", 0.8369, 0.9994, 0.59], ["N", 0.668, 0.165, 0.59], ["N", 0.8356, 0.5026, 0.5904], ["N", 0.0028, 0.8339, 0.5906], ["N", 0.0023, 0.3328, 0.5912], ["Ga", 0.1662, 0.6664, 0.5478], ["Ga", 0.3337, 0.0004, 0.5482], ["Ga", 0.1668, 0.1669, 0.5485], ["Ga", 0.3336, 0.4991, 0.5485], ["Ga", 0.4997, 0.8337, 0.5478], ["Ga", 0.5001, 0.334, 0.5484], ["Ga", 0.667, 0.666, 0.5481], ["Ga", 0.8343, 0.0002, 0.5479], ["Ga", 0.6666, 0.1664, 0.5482], ["Ga", 0.8336, 0.5006, 0.5484], ["Ga", 0.0001, 0.8333, 0.5483], ["Ga", 0.001, 0.3335, 0.5487], ["N", 0.0, 0.5, 0.5342], ["N", 0.1667, 0.8333, 0.5342], ["N", 0.0, 0.0, 0.5342], ["N", 0.1667, 0.3333, 0.5342], ["N", 0.3333, 0.6667, 0.5342], ["N", 0.3333, 0.1667, 0.5342], ["N", 0.5, 0.5, 0.5342], ["N", 0.6667, 0.8333, 0.5342], ["N", 0.5, 0.0, 0.5342], ["N", 0.6667, 0.3333, 0.5342], ["N", 0.8333, 0.6667, 0.5342], ["N", 0.8333, 0.1667, 0.5342], ["Ga", 0.0, 0.5, 0.4921], ["Ga", 0.1667, 0.8333, 0.4921], ["Ga", 0.0, 0.0, 0.4921], ["Ga", 0.1667, 0.3333, 0.4921], ["Ga", 0.3333, 0.6667, 0.4921], ["Ga", 0.3333, 0.1667, 0.4921], ["Ga", 0.5, 0.5, 0.4921], ["Ga", 0.6667, 0.8333, 0.4921], ["Ga", 0.5, 0.0, 0.4921], ["Ga", 0.6667, 0.3333, 0.4921], ["Ga", 0.8333, 0.6667, 0.4921], ["Ga", 0.8333, 0.1667, 0.4921], ["N", 0.1667, 0.6667, 0.4783], ["N", 0.3333, 1.0, 0.4783], ["N", 0.1667, 0.1667, 0.4783], ["N", 0.3333, 0.5, 0.4783], ["N", 0.5, 0.8333, 0.4783], ["N", 0.5, 0.3333, 0.4783], ["N", 0.6667, 0.6667, 0.4783], ["N", 0.8333, 1.0, 0.4783], ["N", 0.6667, 0.1667, 0.4783], ["N", 0.8333, 0.5, 0.4783], ["N", 0.0, 0.8333, 0.4783], ["N", 1.0, 0.3333, 0.4783], ["Ga", 0.1667, 0.6667, 0.4362], ["Ga", 0.3333, 1.0, 0.4362], ["Ga", 0.1667, 0.1667, 0.4362], ["Ga", 0.3333, 0.5, 0.4362], ["Ga", 0.5, 0.8333, 0.4362], ["Ga", 0.5, 0.3333, 0.4362], ["Ga", 0.6667, 0.6667, 0.4362], ["Ga", 0.8333, 1.0, 0.4362], ["Ga", 0.6667, 0.1667, 0.4362], ["Ga", 0.8333, 0.5, 0.4362], ["Ga", 0.0, 0.8333, 0.4362], ["Ga", 1.0, 0.3333, 0.4362], ["N", 0.0, 0.5, 0.4224], ["N", 0.1667, 0.8333, 0.4224], ["N", 0.0, 0.0, 0.4224], ["N", 0.1667, 0.3333, 0.4224], ["N", 0.3333, 0.6667, 0.4224], ["N", 0.3333, 0.1667, 0.4224], ["N", 0.5, 0.5, 0.4224], ["N", 0.6667, 0.8333, 0.4224], ["N", 0.5, 0.0, 0.4224], ["N", 0.6667, 0.3333, 0.4224], ["N", 0.8333, 0.6667, 0.4224], ["N", 0.8333, 0.1667, 0.4224], ["Ga", 0.0, 0.5, 0.3803], ["Ga", 0.1667, 0.8333, 0.3803], ["Ga", 0.0, 0.0, 0.3803], ["Ga", 0.1667, 0.3333, 0.3803], ["Ga", 0.3333, 0.6667, 0.3803], ["Ga", 0.3333, 0.1667, 0.3803], ["Ga", 0.5, 0.5, 0.3803], ["Ga", 0.6667, 0.8333, 0.3803], ["Ga", 0.5, 0.0, 0.3803], ["Ga", 0.6667, 0.3333, 0.3803], ["Ga", 0.8333, 0.6667, 0.3803], ["Ga", 0.8333, 0.1667, 0.3803], ["N", 0.1667, 0.6667, 0.3665], ["N", 0.3333, 1.0, 0.3665], ["N", 0.1667, 0.1667, 0.3665], ["N", 0.3333, 0.5, 0.3665], ["N", 0.5, 0.8333, 0.3665], ["N", 0.5, 0.3333, 0.3665], ["N", 0.6667, 0.6667, 0.3665], ["N", 0.8333, 1.0, 0.3665], ["N", 0.6667, 0.1667, 0.3665], ["N", 0.8333, 0.5, 0.3665], ["N", 0.0, 0.8333, 0.3665], ["N", 1.0, 0.3333, 0.3665], ["H", 0.3333, 1.0, 0.3446], ["H", 0.1667, 0.1667, 0.3446], ["H", 0.3333, 0.5, 0.3446], ["H", 0.5, 0.8333, 0.3446], ["H", 0.6667, 0.6667, 0.3446], ["H", 0.6667, 0.1667, 0.3446], ["H", 0.8333, 0.5, 0.3446], ["H", 0.0, 0.8333, 0.3446], ["H", 1.0, 0.3333, 0.3446], ["Ga", 0.9923, 0.4933, 0.9982], ["Ga", 0.1679, 0.8327, 0.0027], ["Ga", 0.0015, 0.0031, 0.0018], ["Ga", 0.1654, 0.3401, 0.9993], ["Ga", 0.3325, 0.6664, 0.9988], ["Ga", 0.3298, 0.1675, 0.0013], ["Ga", 0.5006, 0.5038, 0.9975], ["Ga", 0.6674, 0.8306, 0.9994], ["Ga", 0.4989, 0.0015, 0.0007], ["Ga", 0.6631, 0.3306, 0.999], ["Ga", 0.831, 0.6677, 1.0], ["Ga", 0.8305, 0.164, 0.0003], ["N", 0.1636, 0.6606, 0.0128], ["N", 0.332, 0.0016, 0.0151], ["N", 0.1663, 0.1727, 0.0146], ["N", 0.3363, 0.5044, 0.013], ["N", 0.4992, 0.8321, 0.0125], ["N", 0.4995, 0.337, 0.0127], ["N", 0.6649, 0.6649, 0.0139], ["N", 0.8312, 0.9984, 0.0143], ["N", 0.6655, 0.1664, 0.0141], ["N", 0.8304, 0.4994, 0.0125], ["N", 0.9999, 0.833, 0.0144], ["N", 0.996, 0.3318, 0.014], ["Ga", 0.1661, 0.6646, 0.0555], ["Ga", 0.3336, 0.0008, 0.0565], ["Ga", 0.1668, 0.1681, 0.0561], ["Ga", 0.3343, 0.5007, 0.0553], ["Ga", 0.5, 0.8329, 0.0553], ["Ga", 0.5005, 0.3348, 0.0552], ["Ga", 0.6661, 0.6661, 0.0556], ["Ga", 0.8327, 0.9999, 0.056], ["Ga", 0.6668, 0.1669, 0.0558], ["Ga", 0.8331, 0.4998, 0.0551], ["Ga", 0.9995, 0.8331, 0.0562], ["Ga", 0.9996, 0.333, 0.0556], ["N", 0.0, 0.5, 0.0697], ["N", 0.1667, 0.8333, 0.0697], ["N", 0.0, 0.0, 0.0697], ["N", 0.1667, 0.3333, 0.0697], ["N", 0.3333, 0.6667, 0.0697], ["N", 0.3333, 0.1667, 0.0697], ["N", 0.5, 0.5, 0.0697], ["N", 0.6667, 0.8333, 0.0697], ["N", 0.5, 0.0, 0.0697], ["N", 0.6667, 0.3333, 0.0697], ["N", 0.8333, 0.6667, 0.0697], ["N", 0.8333, 0.1667, 0.0697], ["Ga", 0.0, 0.5, 0.1118], ["Ga", 0.1667, 0.8333, 0.1118], ["Ga", 0.0, 0.0, 0.1118], ["Ga", 0.1667, 0.3333, 0.1118], ["Ga", 0.3333, 0.6667, 0.1118], ["Ga", 0.3333, 0.1667, 0.1118], ["Ga", 0.5, 0.5, 0.1118], ["Ga", 0.6667, 0.8333, 0.1118], ["Ga", 0.5, 0.0, 0.1118], ["Ga", 0.6667, 0.3333, 0.1118], ["Ga", 0.8333, 0.6667, 0.1118], ["Ga", 0.8333, 0.1667, 0.1118], ["N", 0.1667, 0.6667, 0.1256], ["N", 0.3333, 1.0, 0.1256], ["N", 0.1667, 0.1667, 0.1256], ["N", 0.3333, 0.5, 0.1256], ["N", 0.5, 0.8333, 0.1256], ["N", 0.5, 0.3333, 0.1256], ["N", 0.6667, 0.6667, 0.1256], ["N", 0.8333, 1.0, 0.1256], ["N", 0.6667, 0.1667, 0.1256], ["N", 0.8333, 0.5, 0.1256], ["N", 0.0, 0.8333, 0.1256], ["N", 1.0, 0.3333, 0.1256], ["Ga", 0.1667, 0.6667, 0.1677], ["Ga", 0.3333, 1.0, 0.1677], ["Ga", 0.1667, 0.1667, 0.1677], ["Ga", 0.3333, 0.5, 0.1677], ["Ga", 0.5, 0.8333, 0.1677], ["Ga", 0.5, 0.3333, 0.1677], ["Ga", 0.6667, 0.6667, 0.1677], ["Ga", 0.8333, 1.0, 0.1677], ["Ga", 0.6667, 0.1667, 0.1677], ["Ga", 0.8333, 0.5, 0.1677], ["Ga", 0.0, 0.8333, 0.1677], ["Ga", 1.0, 0.3333, 0.1677], ["N", 0.0, 0.5, 0.1815], ["N", 0.1667, 0.8333, 0.1815], ["N", 0.0, 0.0, 0.1815], ["N", 0.1667, 0.3333, 0.1815], ["N", 0.3333, 0.6667, 0.1815], ["N", 0.3333, 0.1667, 0.1815], ["N", 0.5, 0.5, 0.1815], ["N", 0.6667, 0.8333, 0.1815], ["N", 0.5, 0.0, 0.1815], ["N", 0.6667, 0.3333, 0.1815], ["N", 0.8333, 0.6667, 0.1815], ["N", 0.8333, 0.1667, 0.1815], ["Ga", 0.0, 0.5, 0.2236], ["Ga", 0.1667, 0.8333, 0.2236], ["Ga", 0.0, 0.0, 0.2236], ["Ga", 0.1667, 0.3333, 0.2236], ["Ga", 0.3333, 0.6667, 0.2236], ["Ga", 0.3333, 0.1667, 0.2236], ["Ga", 0.5, 0.5, 0.2236], ["Ga", 0.6667, 0.8333, 0.2236], ["Ga", 0.5, 0.0, 0.2236], ["Ga", 0.6667, 0.3333, 0.2236], ["Ga", 0.8333, 0.6667, 0.2236], ["Ga", 0.8333, 0.1667, 0.2236], ["N", 0.1667, 0.6667, 0.2374], ["N", 0.3333, 1.0, 0.2374], ["N", 0.1667, 0.1667, 0.2374], ["N", 0.3333, 0.5, 0.2374], ["N", 0.5, 0.8333, 0.2374], ["N", 0.5, 0.3333, 0.2374], ["N", 0.6667, 0.6667, 0.2374], ["N", 0.8333, 1.0, 0.2374], ["N", 0.6667, 0.1667, 0.2374], ["N", 0.8333, 0.5, 0.2374], ["N", 0.0, 0.8333, 0.2374], ["N", 1.0, 0.3333, 0.2374], ["H", 0.3333, 1.0, 0.2593], ["H", 0.1667, 0.1667, 0.2593], ["H", 0.3333, 0.5, 0.2593], ["H", 0.5, 0.8333, 0.2593], ["H", 0.6667, 0.6667, 0.2593], ["H", 0.6667, 0.1667, 0.2593], ["H", 0.8333, 0.5, 0.2593], ["H", 0.0, 0.8333, 0.2593], ["H", 1.0, 0.3333, 0.2593], ["O", 0.8476, 0.9015, 0.7952], ["N", 0.5578, 0.8148, 0.7439], ["O", 0.0078, 0.1507, 0.6912], ["O", 0.6752, 0.3509, 0.7461], ["Ga", 0.1689, 0.6696, 0.6655], ["O", 0.4666, 0.5968, 0.7982], ["Ga", 0.8256, 0.9863, 0.664], ["Ga", 0.1405, 0.4707, 0.7272], ["N", 0.0601, 0.3735, 0.8513], ["Ga", 0.9976, 0.8493, 0.6733], ["Ga", 0.8066, 0.0375, 0.8822], ["Sc", 0.1379, 0.8337, 0.8352], ["Ga", 0.476, 0.6316, 0.7593], ["O", 0.664, 0.9813, 0.6893], ["N", 0.366, 0.6455, 0.8542], ["N", 0.1879, 0.0015, 0.6898], ["N", 0.7676, 0.2638, 0.8421], ["N", 0.1572, 0.3163, 0.7421], ["O", 0.32, 0.67, 0.9555], ["O", 0.8438, 0.6805, 0.6454], ["O", 0.8157, 0.1413, 0.9602], ["O", 0.4561, 0.3033, 0.907], ["O", 0.5518, 0.7047, 0.9099], ["O", 0.3062, 0.6108, 0.7422], ["Ga", 0.8482, 0.8626, 0.8362], ["O", 0.1576, 0.1589, 0.9089], ["O", 0.5717, 0.4396, 0.849], ["Ga", 0.4059, 0.5772, 0.9331], ["O", 0.5119, 0.1701, 0.6908], ["Sc", 0.0004, 0.32, 0.6679], ["Ga", 0.8021, 0.0435, 0.7839], ["Ga", 0.8721, 0.6155, 0.8165], ["O", 0.3299, 0.7837, 0.7929], ["Ga", 0.6285, 0.0836, 0.8335], ["O", 0.6789, 0.5066, 0.6892], ["O", 0.172, 0.2253, 0.8033], ["O", 0.1502, 0.5031, 0.6887], ["O", 0.03, 0.7705, 0.7939], ["O", 0.4708, 0.6798, 0.6866], ["O", 0.6587, 0.7442, 0.8436], ["O", 0.834, 0.1507, 0.6443], ["Sc", 0.9649, 0.6437, 0.8889], ["Ga", 0.4072, 0.7557, 0.7158], ["Ga", 0.3107, 0.3176, 0.8932], ["Sc", 0.6366, 0.1943, 0.7233], ["O", 0.6646, 0.8437, 0.6417], ["Ga", 0.0939, 0.2212, 0.8427], ["O", 0.9362, 0.235, 0.7905], ["O", 0.8504, 0.681, 0.7452], ["O", 0.176, 0.8274, 0.6439], ["O", 0.1109, 0.668, 0.8573], ["Ga", 0.1641, 0.1862, 0.9481], ["Sc", 0.7958, 0.289, 0.9343], ["Ga", 0.4887, 0.9175, 0.7713], ["O", 0.1812, 0.5103, 0.7948], ["O", 0.8434, 0.9355, 0.9095], ["O", 0.7378, 0.5923, 0.9056], ["N", 0.941, 0.0423, 0.8545], ["Ga", 0.0005, 0.6748, 0.7264], ["Ga", 0.2774, 0.9919, 0.7265], ["N", 0.6328, 0.0178, 0.7966], ["N", 0.8119, 0.8352, 0.6897], ["O", 0.6189, 0.195, 0.9076], ["O", 0.2673, 0.0353, 0.8094], ["Ga", 0.9241, 0.3535, 0.8186], ["Ga", 0.6898, 0.6788, 0.9342], ["Ga", 0.6836, 0.5087, 0.7568], ["Ga", 0.5826, 0.571, 0.825], ["Ga", 0.6573, 0.1678, 0.6619], ["O", 0.0583, 0.01, 0.7547], ["O", 0.9989, 0.9955, 0.6456], ["O", 0.8334, 0.0475, 0.743], ["Ga", 0.2127, 0.1085, 0.7812], ["O", 0.1594, 0.816, 0.7435], ["N", 0.4954, 0.9967, 0.646], ["N", 0.0104, 0.0087, 0.9607], ["O", 0.9675, 0.4522, 0.9586], ["O", 0.0082, 0.5031, 0.6449], ["Ga", 0.5383, 0.7582, 0.8714], ["O", 0.162, 0.8217, 0.9625], ["O", 0.5218, 0.5455, 0.9573], ["O", 0.3599, 0.9492, 0.9114], ["N", 0.6711, 0.3311, 0.6439], ["O", 0.2871, 0.4624, 0.9046], ["N", 0.6186, 0.9611, 0.8693], ["Ga", 0.5081, 0.8404, 0.6617], ["Ga", 0.3219, 0.841, 0.9434], ["Ga", 0.8886, 0.3177, 0.8735], ["O", 0.3257, 0.1694, 0.7484], ["O", 0.5049, 0.4891, 0.7461], ["O", 0.2751, 0.2595, 0.8551], ["Ga", 0.0137, 0.8422, 0.9489], ["O", 0.6479, 0.2981, 0.9599], ["O", 0.3183, 0.812, 0.6901], ["Ga", 0.3421, 0.6445, 0.8155], ["O", 0.8763, 0.2032, 0.9038], ["Sc", 0.5121, 0.3428, 0.6688], ["N", 0.5138, 0.5209, 0.6464], ["O", 0.8418, 0.6939, 0.9603], ["Ga", 0.1265, 0.3351, 0.7819], ["O", 0.005, 0.6778, 0.6874], ["O", 0.8458, 0.4342, 0.8951], ["O", 0.7093, 0.5739, 0.7956], ["O", 0.3384, 0.3262, 0.6928], ["O", 0.4703, 0.0887, 0.8519], ["O", 0.3343, 0.163, 0.6443], ["N", 0.1822, 0.3585, 0.9587], ["Ga", 0.7156, 0.8927, 0.7182], ["Sc", 0.8276, 0.486, 0.6691], ["Ga", 0.3312, 0.1302, 0.8446], ["N", 0.921, 0.7431, 0.8474], ["Ga", 0.5106, 0.029, 0.8873], ["O", 0.9471, 0.5144, 0.8022], ["Ga", 0.19, 0.553, 0.8711], ["O", 0.4516, 0.0061, 0.7402], ["O", 0.0237, 0.5313, 0.7419], ["O", 0.8076, 0.2959, 0.6901], ["Ga", 0.3311, 0.9967, 0.6639], ["Ga", 0.1834, 0.1719, 0.6692], ["O", 0.4663, 0.9949, 0.9621], ["N", 0.1815, 0.3319, 0.6475], ["Sc", 0.6409, 0.4076, 0.8861], ["O", 0.186, 0.9807, 0.8638], ["Ga", 0.937, 0.8356, 0.7708], ["Ga", 0.0175, 0.129, 0.7307], ["Sc", 0.0393, 0.9785, 0.8889], ["Ga", 0.6795, 0.66, 0.668], ["Sc", 0.4694, 0.1658, 0.9374], ["Ga", 0.8402, 0.9969, 0.9464], ["O", 0.0305, 0.8189, 0.911], ["O", 0.3232, 0.6638, 0.6427], ["O", 0.692, 0.8314, 0.9598], ["O", 0.1227, 0.5705, 0.9077], ["Ga", 0.3462, 0.5099, 0.6613], ["Sc", 0.1272, 0.6543, 0.7774], ["Ga", 0.1221, 0.4671, 0.9386], ["Ga", 0.3411, 0.33, 0.7319], ["O", 0.3167, 0.17, 0.9616]]}, "definitions": "The barrier for holes is the channel's valence edge less the insulator's, and that for electrons is the insulator's conduction edge less the channel's. By our own rule, the glass's valence edge passes over one filled level for every 20 anions, which in oxides usually puts it 0.2 to 0.7 eV under the highest, and with nitrogen can put it further. Its conduction edge passes over up to as many empty levels that are spread over fewer than ten atoms.", "run_times": ["r²SCAN and HSE06 on the channel's crystal (4 atoms): 11 s on 16 vCPUs (Intel Xeon).", "melt, quench and vibrations of the glass with PET-MAD, 6 runs (123 atoms): 2,432 to 2,554 s each on 4 vCPUs (AMD EPYC).", "r²SCAN relaxation of the glass in the DFT code, 6 runs (123 atoms): 121 to 533 s each on 16 vCPUs (AMD EPYC, Intel Xeon).", "levels of the glass in the DFT code, once with HSE06 and twice with dielectric-dependent PBE0, 6 runs (123 atoms): 465 to 998 s each on 16 vCPUs (AMD EPYC, Intel Xeon).", "melt and quench of the insulator on the channel with PET-MAD, 10 runs (306 atoms): 738 to 1,969 s each on 16 vCPUs (AMD EPYC, Intel Xeon).", "r²SCAN relaxation of the stack in the DFT code, 10 runs (396 atoms): 461 to 1,216 s each on 16 vCPUs (AMD EPYC, Intel Xeon)."]}